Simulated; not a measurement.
{"material": "amorphous BaSiO₃ on Si", "family": "amorphous insulators on silicon, germanium and other cubic channels", "design": {"channel": "Si", "host": "Ba", "guest": "Si", "share": 0.5, "nitrogen": 0}, "what": "one cell of amorphous BaSiO₃", "formula": "Ba21O63Si21", "method": "Quenched from the melt with the learned potential PET-MAD, which also gave the vibrations, and relaxed with its cell in r²SCAN (our DFT code). The gap with vibrations is from one snapshot, so its difference from the gap at rest is noisy. A gap is at Γ. It passes over one filled level for every 20 anions, and up to as many empty ones that are spread over fewer than ten atoms. The optical permittivity is from r²SCAN in VASP.", "check_against_measurements": {"summary": "This method failed its check, against internal photoemission from one group on 12 channels and photoemission from seven groups on silicon. Between channels, a change in the insulator's conduction edge over the channel's valence edge was 0.68 eV off (root mean square), where 0.5 was allowed and predicting no change gives 0.70. A change of insulator was 0.69 eV off for electrons, against 0.64, and 0.87 for holes, against 0.92. Without silica, both were about twice as far off as predicting no change. Against internal photoemission, the conduction edges of insulators other than silica lay 0.5 eV too low on silicon, on average, and 0.5 eV too high on germanium. Barriers for holes were 0.7 eV too high on average, and Al₂O₃'s and HfO₂'s on silicon 0.9 to 2.3 eV too high. Nine of the alloy channels weren't compared, SiGe among them. The channel's gap, which the barrier for electrons subtracts, is unchecked, as are the density, the permittivity and the bonds.", "properties": {}}, "caveats": ["By our own rule, a cell is partly crystallised if its cations' strongest Bragg peak is over half a perfect crystal's. Glassy ones have 0.15 to 0.4 of it, and some lie between.", "The hybrid's gaps of these glasses can miss those of real films by about 2 eV either way. Silica's is 9.9 eV against a measured 8.9 (Afanas'ev and Stesmans, 2000)."], "quench_ps": 14.1, "partly_crystallised": false, "density_g_cm3": 4.001, "optical_permittivity_zz": 2.694, "gap_ev": {"r2scan": 3.891, "hse06": 4.831, "dielectric_dependent_pbe0": 6.597, "dielectric_dependent_pbe0_with_vibrations": 6.417}, "cations": {"Ba": {"anions_around": 6.238, "median_bond_angstrom": 2.739}, "Si": {"anions_around": 4.0, "median_bond_angstrom": 1.633}}, "largest_force_left_ev_angstrom": 0.043, "structure_from_learned_potential": {"lattice_angstrom": [[12.328, 0.0, 0.0], [0.0, 12.328, 0.0], [0.0, 0.0, 12.328]], "sites_fractional": [["O", 0.7625, 0.0624, 0.6865], ["Ba", 0.422, 0.6641, 0.0449], ["Ba", 0.23, 0.9533, 0.9231], ["Si", 0.7011, 0.5265, 0.6262], ["Ba", 0.7067, 0.7445, 0.8411], ["O", 0.7298, 0.9325, 0.2215], ["O", 0.2167, 0.7031, 0.0835], ["Ba", 0.1, 0.2325, 0.7674], ["O", 0.7864, 0.4201, 0.9787], ["O", 0.4501, 0.5637, 0.7766], ["Ba", 0.3834, 0.9987, 0.5796], ["O", 0.27, 0.289, 0.1458], ["O", 0.9611, 0.2626, 0.3169], ["Ba", 0.4965, 0.0089, 0.1303], ["O", 0.8158, 0.7886, 0.4654], ["O", 0.1349, 0.9258, 0.353], ["O", 0.9122, 0.4711, 0.2727], ["O", 0.9122, 0.9268, 0.104], ["O", 0.9258, 0.1957, 0.6536], ["Ba", 0.9692, 0.3822, 0.4961], ["O", 0.766, 0.3162, 0.2372], ["O", 0.4871, 0.8301, 0.4991], ["Ba", 0.9286, 0.8811, 0.3326], ["O", 0.1723, 0.1098, 0.0993], ["O", 0.8878, 0.0345, 0.5046], ["O", 0.6053, 0.9314, 0.7741], ["O", 0.3743, 0.3469, 0.6058], ["Si", 0.8988, 0.5767, 0.1921], ["O", 0.3752, 0.6722, 0.6008], ["O", 0.7683, 0.6069, 0.1816], ["O", 0.1099, 0.597, 0.8687], ["Si", 0.7825, 0.9107, 0.1034], ["Si", 0.3407, 0.3884, 0.2016], ["Si", 0.3966, 0.6772, 0.7301], ["O", 0.2876, 0.695, 0.7984], ["O", 0.9451, 0.5345, 0.07], ["O", 0.483, 0.7709, 0.7623], ["O", 0.6349, 0.1191, 0.8563], ["Si", 0.3932, 0.7429, 0.4848], ["O", 0.4118, 0.6567, 0.3904], ["Ba", 0.6244, 0.3799, 0.0954], ["Si", 0.2898, 0.2539, 0.5688], ["O", 0.1078, 0.8071, 0.8247], ["O", 0.2778, 0.8052, 0.4606], ["O", 0.1705, 0.9564, 0.5683], ["O", 0.9351, 0.6317, 0.5604], ["Si", 0.2614, 0.1935, 0.05], ["Ba", 0.7865, 0.3155, 0.7973], ["O", 0.7221, 0.642, 0.5704], ["Si", 0.9104, 0.4135, 0.0102], ["Si", 0.422, 0.1955, 0.3435], ["Ba", 0.3096, 0.4851, 0.4671], ["O", 0.0701, 0.7782, 0.4886], ["O", 0.7821, 0.4311, 0.6043], ["Si", 0.8376, 0.1249, 0.5847], ["Si", 0.5507, 0.4857, 0.7434], ["O", 0.5848, 0.7249, 0.1774], ["Ba", 0.982, 0.1146, 0.0227], ["O", 0.354, 0.1901, 0.4628], ["O", 0.5703, 0.4918, 0.6076], ["Si", 0.0645, 0.6563, 0.5456], ["Si", 0.834, 0.7202, 0.5731], ["O", 0.1261, 0.6644, 0.6612], ["O", 0.7592, 0.2055, 0.5185], ["O", 0.5512, 0.1133, 0.6643], ["Si", 0.6408, 0.0559, 0.7378], ["Ba", 0.1886, 0.6727, 0.2784], ["O", 0.5557, 0.3687, 0.7937], ["O", 0.4869, 0.8647, 0.954], ["Ba", 0.4197, 0.2089, 0.826], ["O", 0.365, 0.1069, 0.2694], ["O", 0.6162, 0.1642, 0.0657], ["Ba", 0.1718, 0.4611, 0.0051], ["Ba", 0.6301, 0.7433, 0.3761], ["Si", 0.6834, 0.6814, 0.1049], ["Ba", 0.7478, 0.1304, 0.3274], ["Ba", 0.576, 0.2839, 0.5445], ["Ba", 0.9961, 0.9412, 0.6915], ["O", 0.9705, 0.6788, 0.2254], ["O", 0.3681, 0.1246, 0.0159], ["O", 0.2261, 0.2617, 0.9413], ["Si", 0.6975, 0.1158, 0.9768], ["Ba", 0.1594, 0.1403, 0.3153], ["O", 0.4071, 0.325, 0.3026], ["O", 0.8051, 0.1826, 0.9562], ["Si", 0.4857, 0.8912, 0.827], ["O", 0.6736, 0.546, 0.7591], ["O", 0.7604, 0.7839, 0.0583], ["O", 0.1145, 0.5638, 0.4712], ["O", 0.2778, 0.1678, 0.6664], ["Ba", 0.0284, 0.7399, 0.0163], ["O", 0.6379, 0.6174, 0.002], ["O", 0.7226, 0.9866, 0.009], ["O", 0.3913, 0.9709, 0.7893], ["O", 0.0723, 0.0536, 0.8506], ["Si", 0.164, 0.875, 0.4694], ["O", 0.5481, 0.1747, 0.3651], ["O", 0.1763, 0.2997, 0.5206], ["Si", 0.1516, 0.6894, 0.7893], ["Si", 0.8933, 0.3405, 0.237], ["O", 0.2561, 0.473, 0.2534], ["O", 0.9433, 0.3311, 0.1129], ["O", 0.8445, 0.7787, 0.688], ["O", 0.4171, 0.4454, 0.1123], ["O", 0.9886, 0.3765, 0.9133]]}, "structure_after_r2scan": {"lattice_angstrom": [[13.006, 0.3, 0.202], [0.3, 12.304, 0.046], [0.202, 0.046, 11.632]], "sites_fractional": [["O", 0.7472, 0.0422, 0.6726], ["Ba", 0.4436, 0.6517, 0.1237], ["Ba", 0.2239, 0.9368, 0.93], ["Si", 0.7247, 0.5263, 0.6407], ["Ba", 0.6877, 0.7332, 0.8667], ["O", 0.72, 0.9254, 0.2463], ["O", 0.1619, 0.7927, 0.0636], ["Ba", 0.0919, 0.2129, 0.7569], ["O", 0.7935, 0.4045, 0.9667], ["O", 0.4632, 0.5626, 0.7543], ["Ba", 0.3675, 0.0014, 0.5847], ["O", 0.2872, 0.3044, 0.1168], ["O", 0.982, 0.2598, 0.317], ["Ba", 0.4881, 0.0138, 0.1337], ["O", 0.8415, 0.8059, 0.5162], ["O", 0.1311, 0.9109, 0.3432], ["O", 0.9358, 0.4641, 0.268], ["O", 0.8888, 0.9211, 0.1109], ["O", 0.9102, 0.1612, 0.6476], ["Ba", 0.9841, 0.4052, 0.4921], ["O", 0.791, 0.3173, 0.2424], ["O", 0.4664, 0.8463, 0.4543], ["Ba", 0.9302, 0.8775, 0.3384], ["O", 0.166, 0.1317, 0.1159], ["O", 0.856, 0.0389, 0.4668], ["O", 0.6001, 0.9225, 0.7732], ["O", 0.3631, 0.3665, 0.5993], ["Si", 0.9086, 0.5692, 0.1839], ["O", 0.3998, 0.6702, 0.5667], ["O", 0.7835, 0.5881, 0.1977], ["O", 0.1421, 0.6011, 0.871], ["Si", 0.7678, 0.9002, 0.1188], ["Si", 0.3483, 0.3971, 0.1832], ["Si", 0.4104, 0.6768, 0.7063], ["O", 0.3024, 0.6997, 0.7734], ["O", 0.9398, 0.5272, 0.0494], ["O", 0.4866, 0.7714, 0.7385], ["O", 0.6341, 0.1108, 0.8581], ["Si", 0.3815, 0.7571, 0.4544], ["O", 0.368, 0.6849, 0.3428], ["Ba", 0.6446, 0.3796, 0.1037], ["Si", 0.2894, 0.2695, 0.5715], ["O", 0.1184, 0.8019, 0.7878], ["O", 0.2699, 0.8201, 0.4889], ["O", 0.1523, 0.9906, 0.5528], ["O", 0.9557, 0.6373, 0.5954], ["Si", 0.2555, 0.1927, 0.0464], ["Ba", 0.7816, 0.2874, 0.7841], ["O", 0.7476, 0.6507, 0.6072], ["Si", 0.912, 0.4056, 0.9909], ["Si", 0.4089, 0.2051, 0.3381], ["Ba", 0.2893, 0.5054, 0.4536], ["O", 0.0719, 0.7933, 0.5169], ["O", 0.8155, 0.4402, 0.62], ["Si", 0.8176, 0.1161, 0.5727], ["Si", 0.5631, 0.4816, 0.733], ["O", 0.6085, 0.7055, 0.2436], ["Ba", 0.9806, 0.1023, 0.0442], ["O", 0.3573, 0.1946, 0.4707], ["O", 0.6088, 0.4935, 0.5946], ["Si", 0.0722, 0.6619, 0.5482], ["Si", 0.8543, 0.722, 0.6197], ["O", 0.1583, 0.6336, 0.6437], ["O", 0.7379, 0.2113, 0.5305], ["O", 0.544, 0.1053, 0.6597], ["Si", 0.6321, 0.0458, 0.7335], ["Ba", 0.17, 0.7049, 0.2458], ["O", 0.5563, 0.3592, 0.7716], ["O", 0.4947, 0.839, 0.9562], ["Ba", 0.4172, 0.2108, 0.8287], ["O", 0.3541, 0.116, 0.2673], ["O", 0.6236, 0.1587, 0.08], ["Ba", 0.1524, 0.4424, 0.9994], ["Ba", 0.6553, 0.7971, 0.4265], ["Si", 0.6906, 0.6673, 0.1454], ["Ba", 0.7283, 0.1366, 0.3145], ["Ba", 0.556, 0.2866, 0.5402], ["Ba", 0.9811, 0.9442, 0.6972], ["O", 0.9701, 0.6745, 0.2071], ["O", 0.3555, 0.1134, 0.0148], ["O", 0.2168, 0.2497, 0.9264], ["Si", 0.6964, 0.1002, 0.9819], ["Ba", 0.156, 0.135, 0.3403], ["O", 0.3782, 0.3358, 0.3074], ["O", 0.8054, 0.1498, 0.959], ["Si", 0.4859, 0.8802, 0.8255], ["O", 0.6728, 0.5318, 0.7764], ["O", 0.7509, 0.7711, 0.0834], ["O", 0.0999, 0.584, 0.4416], ["O", 0.2801, 0.1829, 0.6755], ["Ba", 0.0013, 0.749, 0.9767], ["O", 0.6331, 0.6069, 0.0458], ["O", 0.7043, 0.968, 0.0174], ["O", 0.3949, 0.966, 0.7981], ["O", 0.0588, 0.04, 0.8621], ["Si", 0.1577, 0.8846, 0.4748], ["O", 0.5319, 0.1885, 0.3416], ["O", 0.1788, 0.3098, 0.5206], ["Si", 0.1759, 0.6846, 0.7734], ["Si", 0.9119, 0.3346, 0.235], ["O", 0.2692, 0.5006, 0.2074], ["O", 0.9524, 0.324, 0.0986], ["O", 0.8575, 0.7682, 0.748], ["O", 0.4494, 0.4371, 0.1159], ["O", 0.9874, 0.3707, 0.8849]]}, "run_times": ["r²SCAN and HSE06 on the channel's crystal in our DFT code (8 atoms): 26 s on 16 vCPUs (Intel Xeon).", "melt, quench and vibrations of the glass with PET-MAD, 6 runs (105 atoms): 1,019 to 1,570 s each on 4 vCPUs (AMD EPYC, Intel Xeon).", "r²SCAN relaxation of the glass in our DFT code, 6 runs (105 atoms): 133 to 418 s each on 16 vCPUs (AMD EPYC).", "levels of the glass in our DFT code, once with HSE06 and twice with dielectric-dependent PBE0, 6 runs (105 atoms): 228 to 705 s each on 16 vCPUs (AMD EPYC, Intel Xeon).", "melt and quench of the insulator on the channel with PET-MAD, 10 runs (219 atoms): 953 to 1,199 s each on 16 vCPUs (AMD EPYC, Intel Xeon).", "r²SCAN relaxation of the stack in our DFT code, 10 runs (219 atoms): 134 to 570 s each on 16 vCPUs (AMD EPYC, Intel Xeon)."]}